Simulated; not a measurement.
{"formula": "GdCr2Si2", "space_group": "I4/mmm", "property": "magnetic ground state among collinear orders", "method": {"name": "r²SCAN", "program": "dft", "known_error": "On metals of V to Ni other than oxides and halides in our tests, it told rightly whether a magnet has a net moment or is an antiferromagnet in 82 of 96, made strong magnets' net moments 14% too large on average, and gave moments to 13 of 22 that have no magnetic order. Its competing phases and elements may have used one too. Put on one zero, their energies agreed within 0.13 meV per atom in nine of ten, but about one magnetic run in fifty ended in another state."}, "notes": ["The moments are spins alone, and a site's is that within a sphere whose radius is about 0.4 of its atom's shortest bond.", "Moments that are too large can reverse the polarisation's sign, as they do in iron.", "In our tests r²SCAN made most magnetic metals' net moments too large, a few by over half. A weak moment can be several times too large, and even a large one may not be real.", "r²SCAN's large moments on Cr made several metals' volumes over 5% too large in our tests."], "caution": "Some of these results are doubtful; see the notes after them.", "structure": {"cell": {"a": 4.009, "c": 10.713}, "sites": [["Gd", "2a", 0, 0, 0], ["Cr", "4d", 0, 0.5, 0.25], ["Si", "4e", 0, 0, 0.3881]], "relaxed_in": "r²SCAN", "starting_structure": "a calculated one from the Materials Project"}, "values": {"magnetic_order": "ferrimagnetic", "kind_of_order_is_decided_in_this_method": false, "net_moment_μB_per_formula_unit": 7.08, "magnetisation_T": 0.96, "site_moments_μB": {"Gd": 7.08, "Cr": [2.89, -2.96]}, "spin_polarisation_at_fermi_level_percent": -25, "list_of_orders": [{"order": "the ground state's order (spins opposed in all of the Cr–Cr pairs at 2.88 Å, all at 5.32 Å and half of the Cr–Gd pairs at 3.35 Å)", "energy_meV_per_magnetic_atom": -216}, {"order": "spins opposed in all of the Cr–Cr pairs at 2.88 Å, none at 5.32 Å and half of the Cr–Gd pairs at 3.35 Å", "energy_meV_per_magnetic_atom": -111}, {"order": "spins opposed in half of the Cr–Cr pairs at 2.88 Å, none at 5.32 Å and half of the Cr–Gd pairs at 3.35 Å", "energy_meV_per_magnetic_atom": -74}, {"order": "Cr opposed to Gd (spins opposed in none of the Cr–Cr pairs at 2.88 Å, none at 5.32 Å and all of the Cr–Gd pairs at 3.35 Å)", "energy_meV_per_magnetic_atom": -25}, {"order": "parallel spins", "energy_meV_per_magnetic_atom": 0}]}, "ground_state": {"method": "r²SCAN", "program": "dft", "energy_above_hull_meV_per_atom": 0}, "notes_on_the_results": {"notes": ["By their coarse meshes of k-points, the list's energies can be several meV off.", "The polarisation is averaged over about 0.1 eV, and is negative since it favours the minority spin.", "The magnetic order is undecided, since most of the net moment is that of Gd spins, alone or in chains or layers, on which the other spins' couplings largely cancel, and no order was obtained that differs only in that these alternate. The values are for the one that ends lowest. Cr spins are opposed in all of the Cr–Cr pairs at 2.83 Å and in none at 4.01 Å.", "This is the lowest state found from nine collinear starts. The list's distances and energies, per Gd or Cr atom, are from rougher runs with fewer k-points, on the structure relaxed from parallel spins. With the two compared states relaxed and with the full k-points, this state lies 229 meV per Gd or Cr atom below parallel spins. The list leaves out further states, from −55 up."]}}